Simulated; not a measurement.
{"formula": "Nb2CrFe", "space_group": "Fm-3m", "property": "relaxed structure and formation energy", "method": {"name": "r²SCAN", "program": "dft", "known_error": "On magnetic metals in our tests, it missed measured formation enthalpies by 0.08 eV per atom and volumes by 2% on average. Its competing phases and elements may have used any of our builds. Put on one zero, their energies agreed within 0.13 meV per atom in nine of ten, but about one magnetic run in fifty ended in another state."}, "notes": ["A learned potential took the relaxation's first steps, and DFT finished it. No distortion of lower symmetry was looked for, except any that an order of spins or orbitals brings, so the crystal may be unstable against one.", "The hull is built from a list of measured and predicted phases of these elements, in the same method. Most of those were relaxed by a learned potential and then loosely by DFT, which in a few left the potential's cell as it was.", "In our tests the cohesive energies of 22 transition metals missed by 0.4 eV per atom on average, and a compound carries its elements' errors in proportion.", "The states at the Fermi level are averaged over about 0.1 eV.", "The formation energy is relative to bcc Nb, antiferromagnetic bcc Cr and ferromagnetic bcc Fe.", "Our list of phases has no other structure of this formula, so none was compared.", "r²SCAN puts the magnetic metals Cr, Fe and Co too low in energy beside many of their compounds, so one that has been made can seem unstable, most of all where that element is among its competing phases. In our tests, the formation energies of CoSb, Co₂P, Zr₂Co, HfCo₂, FeGe, FeSi and Cr₃Si lay about 0.1 to 0.2 eV per atom above measured ones, but those of Pt's alloys with Cr or Fe (CrPt₃, FePt, FePt₃ and Fe₃Pt) lay about as far below.", "r²SCAN can give a metal moments that are too large, or that the real one lacks, and can choose the wrong order."], "values": {"formation_energy_eV_per_atom": 0.116, "energy_above_hull_meV_per_atom": 132, "cohesive_energy_eV_per_atom": 5.14, "band_gap_eV": 0.0, "states_at_fermi_level_per_eV_per_atom": 0.5, "unenhanced_sommerfeld_coefficient_mJ_per_K2_per_mol_of_atoms": 1.17, "density_g_per_cm3": 8.42, "volume_Å3_per_atom": 14.48, "magnetic_order": "antiferromagnetic", "kind_of_order_is_decided_in_this_method": true, "net_moment_μB_per_formula_unit": 0.0, "dimensions_of_bonding": 3, "is_polar": false, "nearest_neighbours_Å": {"Nb–Cr": 2.66, "Nb–Fe": 2.66}, "neighbours": {"Nb": "4 Cr at 2.66 Å, 4 Fe at 2.66 Å and 6 Nb at 3.07 Å", "Cr": "8 Nb at 2.66 Å and 6 Fe at 3.07 Å", "Fe": "8 Nb at 2.66 Å and 6 Cr at 3.07 Å"}, "lowest_mixture_of_other_formulas": [{"formula": "Nb6Fe7", "space_group": "R-3m", "share_of_atoms": 0.464, "formation_energy_eV_per_atom": -0.033, "structure_is_from": "the Materials Project"}, {"formula": "Nb", "share_of_atoms": 0.286}, {"formula": "Cr", "share_of_atoms": 0.25}], "energy_above_that_mixture_meV_per_atom": 132}, "structure": {"cell": {"a": 6.141}, "sites": [["Nb", "8c", 0.25, 0.25, 0.25], ["Cr", "4a", 0, 0, 0], ["Fe", "4b", 0.5, 0.5, 0.5]], "relaxed_in": "r²SCAN", "before_relaxation": {"source": "a calculated one from the Alexandria database", "space_group": "Fm-3m", "cell": {"a": 6.158}, "sites": [["Nb", "8c", 0.25, 0.25, 0.25], ["Cr", "4a", 0, 0, 0], ["Fe", "4b", 0.5, 0.5, 0.5]]}}, "notes_on_the_results": {"notes": ["The relaxed crystal is itself among the listed phases, one built by analogy."]}, "run_times": {"relaxation_and_ground_state": ["The learned potential PET-OMat, first guess at the structure, which DFT may not use (4 atoms): 12 s on 4 vCPUs (AMD EPYC).", "r²SCAN single point, 4 runs (4 atoms, spin-polarised): from 8 s (6×6×6 k-mesh) to 31 s (9×9×9 k-mesh, light settings) on 4 vCPUs (AMD EPYC), summing to 62 s.", "r²SCAN relaxation, 2 runs (4 atoms, spin-polarised): 12 s (9×9×9 k-mesh, 5 steps) and 14 s (8×8×8 k-mesh, 7 steps) on 4 vCPUs (AMD EPYC).", "r²SCAN relaxation, 5 runs (spin-polarised): from 9 s (4 atoms, 15×15×15 k-mesh, 4 steps) to 17 s (8 atoms, 768 k-points, 4 steps) on 16 vCPUs (AMD EPYC), summing to 65 s.", "r²SCAN single point, 14 runs: from 6 s (4 atoms, 9×9×9 k-mesh, light settings) to 40 s (8 atoms, 512 k-points, spin-polarised, light settings) on 4 vCPUs (AMD EPYC), summing to 4.6 min.", "r²SCAN single point, 2 runs (16 atoms, 256 k-points, spin-polarised, light settings): 13 to 15 s each on 16 vCPUs (AMD EPYC).", "r²SCAN single point with band energies (8 atoms, 768 k-points, bands at 186 k-points, spin-polarised): 14 s on 16 vCPUs (AMD EPYC).", "Together these used 54 vCPU-minutes."]}}